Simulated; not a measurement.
{"material": "amorphous SiO₂/largely crystalline HfO₂ with an oxide layer of 50% Tb and 50% Tm", "family": "dipole layers between amorphous silica and largely crystalline hafnia", "design": {"dopant": "Tb", "codopant": "Tm", "share": 50}, "added_cations_1e14_per_cm2": {"Tb": 3.63, "Tm": 3.63}, "method": "Learned potentials made this structure. NEP89 quenched the two films, and PET-MAD relaxed them, and then, with every mass set to 25 u, melted the middle of the stack at 5000 K, held it at 3200 K for 4.5 ps, cooled it to 1400 K in 9 ps and then to 100 K, and relaxed it. r²SCAN in our DFT code at 500 eV (PAW, Γ point, dipole correction) then relaxed it for up to 12 steps, towards 0.12 eV/Å. Atoms tagged 0 stayed where the potentials put them, and those tagged 2 moved as one body. The undoped stacks' and crystalline oxides' values were calculated beforehand in our DFT code, with the same PAW files. A threshold shift is the vacuum step of a blank, which is the same stack with a layer of HfO₂, less this stack's. The learned potential is poor for open 4f shells, so it melted Y in place of Tb, and only the DFT relaxation tells the two apart. There Tb is trivalent, with its 4f electrons held in the core, so their levels are left out of the gap. The learned potential is poor for open 4f shells, so it melted Lu in place of Tm, and only the DFT relaxation tells the two apart. There Tm is trivalent, with its 4f electrons held in the core, so their levels are left out of the gap.", "check_against_measurements": "This method missed its check: for six elements, differences between mean shifts were 0.32 V off, where 0.25 was allowed and predicting no change gives 0.44. That supports a large change's direction, and not its size. The other quantities are unchecked. No measured shift was compared for Tb. No measured shift was compared for Tm.", "limits": "There is no silicon channel, gate metal or fixed charge, and the layer was put at the interface by hand. The potentials have no explicit long-range electrostatics. PET-MAD's energies favour large dipoles more than r²SCAN's do, so it probably exaggerates differences between layers. The slab's free faces can set its gap. The melt's height is fixed by an assumed volume for each oxide, which the added thickness mostly repeats.", "note": "This is one small glass. Its step scatters from glass to glass by 0.6 to 1.2 V, depending on the layer, so only the mean of many is a prediction. A state's shares are as our DFT code divides it among the atoms, and another division would give other shares.", "caution": "Some of these results are doubtful; see the notes after them.", "zero_of_the_shifts": "The blank only adds HfO₂ to HfO₂, which should shift nothing, yet its vacuum step lies 0.26 ± 0.05 V from that of the stack with no layer, for an unknown cause. So the zero of these shifts is unsure by about that much, and those from the blank were mostly more negative than the measured ones.", "threshold_shift_of_all_cells_V": {"mean": -0.295, "standard_error": 0.077, "cells": 128, "mean_from_the_stack_with_no_layer": -0.03}, "r2SCAN": {"vacuum_step_hafnia_less_silica_eV": -0.31, "slab_gap_eV": 4.126, "highest_filled_state_shares": {"O": 0.95, "Si": 0.0, "Hf": 0.05, "Tm": 0.0, "Tb": 0.0}, "lowest_empty_state_shares": {"O": 0.56, "Si": 0.04, "Hf": 0.3, "Tm": 0.04, "Tb": 0.06}, "threshold_shift_V": -0.835, "largest_force_left_eV_per_angstrom": 0.073, "dopants": {"Tb": {"effective_coordination_number": 5.52, "oxygen_bond_angstrom": 2.298, "share_of_its_oxygens_on_Si": 0.27, "share_of_its_oxygens_on_Hf": 0.73}, "Tm": {"effective_coordination_number": 4.78, "oxygen_bond_angstrom": 2.166, "share_of_its_oxygens_on_Si": 0.43, "share_of_its_oxygens_on_Hf": 0.52}}, "Si_O_Si_bridges": 43, "oxygens_on_one_Si": 10, "O_O_bonds": 0}, "structure_from_the_learned_potentials": {"cell_angstrom": [10.5, 10.5, 29.0], "elements": "O O O O O O O O O Si O O Si Si O Si Si Si O O O O O O O Si O O O O O Si O O O O O O O O O O Si Si Si O Si O O O Si O O O Si Si O O Si Si Si O Si O Si Si O O Si O Si Si O Hf O O Hf Hf Hf O O Hf Hf O O O O Hf O O O O Hf Hf Hf Hf Hf O O O O Hf Hf O O O Hf O Hf O O O Hf Hf O O Hf O O Hf O Hf O O O Hf Hf O O O O O O Hf O O O O O O O O O O O O O Tm O Tb Tm O O O O Tm Tb Tb Tm O O O Tb O", "tags": "01101110110101000101001000100111001000011100110111111101000100000100111121112212122111121122111111222112222212221121222222121221111122122212111111111111111111111111", "positions_angstrom": [[2.528, 2.356, 7.702], [1.767, 4.68, 14.226], [9.992, 0.158, 10.724], [9.384, 2.866, 5.43], [9.336, 6.474, 12.24], [10.325, 2.11, 12.484], [4.763, 5.516, 18.045], [5.701, 1.542, 8.088], [4.457, 0.499, 12.01], [2.505, 8.684, 9.292], [9.777, 0.232, 5.699], [1.138, 6.223, 11.076], [1.121, 2.605, 8.476], [0.469, 1.36, 11.264], [4.651, 5.591, 5.16], [5.046, 5.304, 8.314], [5.757, 1.38, 6.475], [10.248, 9.533, 9.564], [10.267, 6.33, 7.515], [8.358, 7.712, 14.275], [6.161, 8.542, 7.817], [0.676, 4.146, 8.32], [3.495, 6.262, 12.488], [8.3, 8.687, 6.148], [2.06, 7.514, 8.3], [2.782, 2.344, 6.084], [0.055, 6.503, 14.763], [6.246, 7.569, 5.374], [6.214, 5.723, 7.282], [9.94, 8.071, 10.196], [1.331, 9.784, 9.246], [10.071, 6.556, 10.815], [2.756, 3.814, 5.396], [6.211, 10.37, 6.0], [6.265, 1.505, 10.512], [10.495, 1.789, 7.635], [9.468, 9.701, 8.154], [2.093, 6.323, 5.991], [4.251, 1.66, 5.862], [2.805, 8.231, 10.816], [1.001, 2.263, 10.031], [5.845, 9.221, 10.394], [6.706, 8.83, 6.32], [8.045, 3.649, 6.016], [1.357, 5.777, 15.374], [6.883, 7.552, 18.773], [3.29, 5.213, 5.978], [6.398, 6.165, 15.232], [2.009, 0.786, 11.736], [4.937, 6.725, 9.23], [3.398, 1.703, 11.576], [5.498, 3.973, 9.189], [3.907, 9.227, 8.744], [9.472, 8.568, 16.671], [1.117, 7.121, 7.029], [5.988, 0.086, 11.327], [1.428, 1.684, 5.435], [7.371, 4.934, 5.188], [9.78, 4.975, 8.281], [3.064, 3.641, 14.089], [6.162, 5.963, 5.677], [6.855, 2.518, 6.04], [9.676, 9.382, 6.583], [8.59, 4.231, 7.456], [10.389, 1.69, 6.003], [5.25, 8.367, 9.114], [3.717, 4.89, 7.509], [0.492, 8.458, 6.338], [2.266, 7.077, 11.906], [9.394, 5.472, 9.788], [5.347, 2.353, 9.443], [9.177, 6.37, 13.857], [3.348, 9.103, 23.84], [5.162, 6.614, 19.66], [6.767, 5.345, 20.151], [4.139, 10.226, 17.501], [1.599, 2.703, 23.41], [1.6, 7.952, 23.408], [9.749, 4.084, 18.215], [6.851, 6.662, 23.776], [6.743, 3.527, 16.852], [3.348, 5.288, 22.309], [5.099, 7.951, 23.408], [3.218, 2.903, 12.634], [8.64, 4.847, 14.171], [3.611, 5.309, 20.252], [0.875, 5.2, 16.862], [10.352, 0.038, 22.309], [1.506, 0.992, 17.643], [4.335, 8.428, 19.228], [10.347, 3.853, 23.833], [5.098, 9.418, 22.02], [1.572, 1.526, 19.622], [3.319, 1.52, 16.666], [5.037, 10.377, 19.358], [10.411, 10.364, 16.78], [8.363, 1.093, 19.635], [3.299, 0.466, 20.115], [10.35, 6.664, 23.776], [3.35, 1.413, 23.782], [1.6, 4.167, 22.018], [7.325, 1.605, 16.536], [0.192, 7.33, 17.771], [8.601, 9.422, 22.016], [1.601, 1.44, 21.828], [8.602, 6.693, 21.822], [8.599, 2.701, 23.403], [10.35, 9.105, 23.834], [3.224, 8.191, 17.451], [6.846, 3.852, 23.829], [5.096, 1.439, 21.822], [6.85, 1.412, 23.773], [8.499, 6.699, 19.741], [5.045, 9.888, 15.41], [5.099, 6.69, 21.824], [1.399, 8.949, 17.141], [5.097, 2.702, 23.403], [8.598, 4.17, 22.015], [8.605, 1.442, 21.82], [10.348, 5.287, 22.308], [1.602, 6.689, 21.825], [6.849, 0.035, 22.307], [8.293, 3.017, 19.197], [3.349, 3.854, 23.836], [2.107, 6.898, 18.467], [6.848, 5.287, 22.308], [3.349, 0.036, 22.314], [10.348, 0.599, 20.03], [8.734, 0.51, 17.739], [8.933, 6.008, 17.716], [3.681, 2.796, 18.216], [4.679, 8.853, 13.748], [1.602, 9.416, 22.016], [8.6, 7.954, 23.404], [7.094, 9.938, 15.683], [3.349, 6.662, 23.78], [10.349, 1.412, 23.78], [5.097, 4.168, 22.014], [9.466, 2.838, 16.654], [6.85, 9.103, 23.833], [4.945, 8.09, 16.324], [1.008, 3.341, 19.038], [9.884, 8.05, 19.355], [5.272, 1.425, 15.861], [6.903, 10.313, 20.249], [3.843, 2.204, 10.117], [9.956, 5.287, 19.972], [6.611, 4.16, 14.874], [6.261, 1.368, 18.47], [5.856, 3.602, 18.781], [2.818, 9.709, 13.186], [7.715, 2.157, 14.636], [7.056, 10.339, 12.468], [4.469, 4.344, 14.432], [3.064, 10.437, 15.15], [2.667, 4.797, 18.484], [9.78, 2.8, 14.465], [4.459, 6.697, 14.404], [8.364, 9.822, 13.98], [1.624, 8.06, 13.034], [2.624, 6.746, 15.736], [2.552, 2.603, 15.215], [7.366, 7.579, 16.548], [10.013, 0.408, 14.948]]}, "structure_after_r2SCAN": {"cell_angstrom": [10.5, 10.5, 29.0], "elements": "O O O O O O O O O Si O O Si Si O Si Si Si O O O O O O O Si O O O O O Si O O O O O O O O O O Si Si Si O Si O O O Si O O O Si Si O O Si Si Si O Si O Si Si O O Si O Si Si O Hf O O Hf Hf Hf O O Hf Hf O O O O Hf O O O O Hf Hf Hf Hf Hf O O O O Hf Hf O O O Hf O Hf O O O Hf Hf O O Hf O O Hf O Hf O O O Hf Hf O O O O O O Hf O O O O O O O O O O O O O Tm O Tb Tm O O O O Tm Tb Tb Tm O O O Tb O", "tags": "01101110110101000101001000100111001000011100110111111101000100000100111121112212122111121122111111222112222212221121222222121221111122122212111111111111111111111111", "positions_angstrom": [[2.528, 2.356, 7.702], [1.604, 4.533, 14.01], [9.941, 0.111, 10.691], [9.384, 2.866, 5.43], [9.373, 6.352, 12.214], [10.349, 2.026, 12.464], [4.41, 5.262, 17.88], [5.701, 1.542, 8.088], [4.411, 0.37, 11.913], [2.494, 8.663, 9.307], [9.777, 0.232, 5.699], [1.138, 6.07, 10.926], [1.121, 2.605, 8.476], [0.446, 1.29, 11.224], [4.651, 5.591, 5.16], [5.046, 5.304, 8.314], [5.757, 1.38, 6.475], [10.241, 9.484, 9.559], [10.267, 6.33, 7.515], [8.114, 7.42, 14.164], [6.161, 8.542, 7.817], [0.676, 4.146, 8.32], [3.627, 5.904, 12.124], [8.3, 8.687, 6.148], [2.06, 7.514, 8.3], [2.782, 2.344, 6.084], [-0.126, 6.342, 14.748], [6.246, 7.569, 5.374], [6.214, 5.723, 7.282], [9.973, 8.016, 10.204], [1.322, 9.757, 9.242], [10.076, 6.477, 10.788], [2.756, 3.814, 5.396], [6.211, 10.37, 6.0], [6.242, 1.499, 10.518], [10.495, 1.789, 7.635], [9.468, 9.701, 8.154], [2.093, 6.323, 5.991], [4.251, 1.66, 5.862], [2.736, 8.142, 10.827], [0.976, 2.236, 10.02], [5.881, 9.182, 10.363], [6.706, 8.83, 6.32], [8.045, 3.649, 6.016], [1.164, 5.509, 15.251], [6.563, 7.187, 18.655], [3.29, 5.213, 5.978], [6.151, 5.873, 15.048], [1.96, 0.614, 11.6], [4.929, 6.718, 9.22], [3.335, 1.55, 11.481], [5.475, 3.96, 9.189], [3.901, 9.219, 8.791], [9.154, 8.302, 16.517], [1.117, 7.121, 7.029], [5.969, 0.05, 11.287], [1.428, 1.684, 5.435], [7.371, 4.934, 5.188], [9.78, 4.975, 8.281], [2.825, 3.407, 13.986], [6.162, 5.963, 5.677], [6.855, 2.518, 6.04], [9.676, 9.382, 6.583], [8.59, 4.231, 7.456], [10.389, 1.69, 6.003], [5.253, 8.35, 9.108], [3.717, 4.89, 7.509], [0.492, 8.458, 6.338], [2.357, 6.765, 11.762], [9.332, 5.445, 9.763], [5.325, 2.338, 9.44], [9.03, 6.142, 13.795], [2.942, 8.685, 23.69], [4.806, 6.273, 19.537], [6.396, 4.979, 19.998], [3.826, 9.937, 17.329], [1.193, 2.284, 23.26], [1.194, 7.533, 23.258], [9.437, 3.715, 18.148], [6.445, 6.244, 23.626], [6.521, 3.269, 16.702], [2.942, 4.869, 22.16], [4.694, 7.532, 23.258], [3.077, 2.725, 12.528], [8.512, 4.615, 14.065], [3.257, 4.93, 20.09], [0.639, 4.799, 16.646], [9.947, -0.38, 22.159], [1.234, 0.685, 17.499], [4.022, 8.106, 19.068], [9.941, 3.435, 23.684], [4.692, 9.0, 21.87], [1.178, 1.146, 19.512], [3.016, 1.239, 16.479], [4.662, 10.07, 19.206], [10.138, 10.078, 16.692], [7.964, 0.721, 19.5], [2.898, 0.094, 19.953], [9.944, 6.245, 23.626], [2.945, 0.995, 23.632], [1.194, 3.749, 21.868], [7.088, 1.326, 16.428], [-0.139, 7.01, 17.561], [8.196, 9.004, 21.866], [1.196, 1.022, 21.678], [8.197, 6.274, 21.672], [8.193, 2.282, 23.253], [9.944, 8.687, 23.684], [2.922, 7.841, 17.299], [6.441, 3.433, 23.679], [4.69, 1.02, 21.672], [6.445, 0.994, 23.623], [8.172, 6.335, 19.6], [4.82, 9.636, 15.32], [4.693, 6.272, 21.675], [1.113, 8.631, 16.955], [4.692, 2.283, 23.253], [8.193, 3.752, 21.865], [8.199, 1.024, 21.67], [9.943, 4.868, 22.158], [1.196, 6.271, 21.675], [6.444, -0.383, 22.157], [7.967, 2.651, 19.056], [2.944, 3.436, 23.686], [1.746, 6.576, 18.297], [6.442, 4.869, 22.158], [2.944, -0.382, 22.164], [9.967, 0.214, 19.862], [8.416, 0.164, 17.621], [8.664, 5.645, 17.583], [3.434, 2.522, 17.968], [4.607, 8.637, 13.605], [1.196, 8.997, 21.866], [8.195, 7.535, 23.254], [6.848, 9.696, 15.589], [2.943, 6.244, 23.63], [9.944, 0.994, 23.63], [4.691, 3.75, 21.864], [9.219, 2.418, 16.613], [6.444, 8.685, 23.683], [4.697, 7.816, 16.183], [0.704, 2.984, 18.913], [9.558, 7.666, 19.179], [5.009, 1.179, 15.74], [6.508, 9.917, 20.094], [3.813, 2.117, 10.054], [9.579, 4.875, 19.892], [6.398, 3.86, 14.7], [5.964, 1.052, 18.349], [5.534, 3.306, 18.595], [2.768, 9.436, 12.966], [7.545, 1.912, 14.546], [7.031, 10.287, 12.414], [4.225, 4.072, 14.398], [2.876, 10.222, 14.913], [2.351, 4.461, 18.288], [9.64, 2.556, 14.452], [4.231, 6.445, 14.229], [8.186, 9.541, 13.952], [1.863, 7.564, 13.09], [2.448, 6.416, 15.68], [2.19, 2.377, 15.055], [7.044, 7.271, 16.437], [9.828, 0.141, 14.852]]}, "notes_on_the_results": {"known_limit": "Where our DFT code holds a lanthanide's 4f shell in the core, it uses pslibrary's PAW files with an added f projector. That projector was set by agreement with VASP, so a repeat in VASP isn't wholly independent. "}, "run_times": ["melt and quench of 2 cells with the learned potential PET-MAD, 64 runs (164 atoms): 1,967 to 5,433 s each on 4 vCPUs (AMD EPYC, Intel Xeon).", "r²SCAN relaxation in our DFT code, 128 runs (164 atoms): 155 to 978 s each on 16 vCPUs (AMD EPYC, Intel Xeon).", "HSE06 single point in our DFT code, 4 runs (164 atoms): 608 to 1,750 s each on 16 vCPUs (AMD EPYC, Intel Xeon)."]}